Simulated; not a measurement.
{"formula": "FrCuZrS3", "space_group": "Cmcm", "property": "spin–orbit splittings at the band edges", "method": {"name": "r²SCAN with spin–orbit coupling", "program": "dft", "known_error": "In our tests on 11 semiconductors with no atom heavier than tellurium, r²SCAN's split-off energies were typically 5% under the measured ones (in Carrier and Wei, arXiv:cond-mat/0403409), while its gaps are usually too narrow, and its spin splittings have had only one test against measurement (Sakano et al., arXiv:1205.3005)."}, "notes": ["The bands, and so the gap, were made self-consistent with spin–orbit coupling, with no atom moved.", "The crystal has an inversion, which with time reversal keeps every level twofold, so no band's spins are split.", "The remaining notes are on the crystal's structure and ground state.", "Nearly all the compounds of Fr from which the hull is built are copies of like elements' compounds, so a missing competing phase is likelier than usual.", "r²SCAN puts Cu's and Ag's filled d levels too high, so such a compound's gap is typically 0.6 to 1.1 eV too narrow, and can close."], "values": {"r²SCAN_gap_without_the_coupling_eV": 0.87, "r²SCAN_gap_with_the_coupling_eV": 0.87, "valence_top_at": "Γ", "conduction_bottom_at": "Γ", "valence_spin_splitting_meV": 0, "valence_spin_splitting_coefficient_α_eV_Å": 0, "conduction_spin_splitting_meV": 0, "conduction_spin_splitting_coefficient_α_eV_Å": 0}, "structure": {"cell": {"a": 3.804, "b": 15.845, "c": 9.867}, "sites": [["Fr", "4c", 0, 0.2582, 0.25], ["Cu", "4c", 0, 0.533, 0.25], ["Zr", "4a", 0, 0, 0], ["S", "4c", 0, 0.9473, 0.25], ["S", "8f", 0, 0.3927, 0.552]], "relaxed_in": "r²SCAN", "starting_structure": "a guess, made by putting other elements into another crystal's structure, with its cell estimated from like compounds, by learned potentials and a fit to DFT's volumes"}, "ground_state": {"method": "r²SCAN", "program": "dft", "energy_above_hull_meV_per_atom": 0, "magnetic_order": "none"}, "notes_on_the_results": {"notes": ["Without the coupling, neither edge is a threefold level that lies clear of the other bands, so no split-off energy is given."]}, "run_times": {"this_property": ["r²SCAN+SOC single point with band energies (12 atoms, 81 k-points, with a search for the band edges over many further k-points): 1.7 min on 16 vCPUs (AMD EPYC)."]}}